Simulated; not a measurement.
{"formula": "NiMn2O4", "space_group": "Imma", "property": "Bader charges", "method": {"name": "r²SCAN+U (U = 2.4 eV on Ni and 1.7 eV on Mn), with Bader's analysis of the density", "program": "our DFT code", "known_error": "In our tests on over 100 crystals, our DFT code's and VASP's mean charges of an element differed by 0.01 e in the median, and by about 0.3 e at most, in perchlorates, where our DFT code's match a calculation with all the electrons."}, "notes": ["Sites are numbered by element in the order of the structure's list, and are given only where an element's atoms differ by 0.05 e or more.", "A Bader charge is not an oxidation state: in a salt it's usually smaller, and in an alloy it also counts how the atoms share the space.", "Our own script averages the atoms' charges, and gives any maximum of the density on a bond between two like atoms of a non-metal or metalloid to those atoms.", "The remaining notes are on the crystal's structure and ground state.", "In our tests on oxides, the gap in r²SCAN with a U missed measured ones by 0.5 eV on average, and was about as often too wide as too narrow.", "r²SCAN+U can choose the wrong magnetic order, or give one to a crystal that really has none."], "values": {"mean_charges_e": {"Ni": 1.31, "Mn": 1.76, "O": -1.21}, "charges_of_unlike_sites_e": {"Mn1": 1.98, "Mn2": 1.55}, "mean_basin_volumes_Å3": {"Ni": 8.7, "Mn": 9.2, "O": 11.8}}, "structure": {"cell": {"a": 5.885, "b": 5.921, "c": 8.516}, "sites": [["Ni", "4a", 0, 0, 0], ["Mn", "4c", 0.25, 0.25, 0.25], ["Mn", "4e", 0, 0.25, 0.6149], ["O", "8h", 0, 0.0324, 0.2468], ["O", "8i", 0.2329, 0.25, 0.027]], "relaxed_in": "r²SCAN+U (U = 2.4 eV on Ni and 1.7 eV on Mn)", "starting_structure": "a calculated one from the Materials Project"}, "ground_state": {"method": "r²SCAN+U", "program": "our DFT code", "energy_above_hull_meV_per_atom": 17, "magnetic_order": "ferrimagnetic"}, "notes_on_the_results": {"notes": ["The remaining notes are on the crystal's structure and ground state.", "The crystal lies 17 meV per atom above another structure of this formula, one built by analogy with a form of NiAl₂O₄, in space group P4_122."]}, "run_times": {"this_property": ["Our DFT code, r²SCAN+U single point with Bader charges (14 atoms, 245 k-points, spin-polarised): 62 s on 4 vCPUs (AMD EPYC)."]}}